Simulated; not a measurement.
{"formula": "GeS", "space_group": "Pnma", "property": "a calculation that gave no result", "of": {"calculation": "a search for hops in a learned potential", "settings": {"ion": "S", "by": "interstitial"}}, "method": {"name": "a search for hops in a learned potential, for the crystal as relaxed in r²SCAN+rVV10", "program": "UPET 0.3.1, and the DFT code"}, "notes": ["The remaining notes are on the crystal's structure and ground state.", "The gap in r²SCAN+rVV10 is typically 20 to 30% too narrow, by our tests."], "caution": "Some of these results are doubtful; see the notes after them.", "structure": {"cell": {"a": 10.573, "b": 3.605, "c": 4.424}, "sites": [["Ge", "4c", 0.1244, 0.25, 0.1302], ["S", "4c", 0.3476, 0.25, 0.9902]], "relaxed_in": "r²SCAN+rVV10", "starting_structure": "a measured one from the Crystallography Open Database"}, "ground_state": {"method": "r²SCAN+rVV10", "program": "dft", "energy_above_hull_meV_per_atom": 20, "magnetic_order": "none"}, "notes_on_the_results": {"notes": ["No barrier is given for interstitial S, since the search in the learned potential failed to reach the saddle of a hop that may decide the barrier, and a second search, in PET-OMat, gave no sound path either. So DFT had no sound path to calculate. The search ran in the learned potential PET-MAD, in a supercell of 64 atoms that repeats every 11.4 Å, with the crystal's lattice held. The interstitial and its saddles were then relaxed again in a cell of 320 atoms (19.9 Å), whose energies are given. The potential has no notion of charge. The interstitial can rest in several forms. Form A is at (0.04, 0.25, 0.90), with 1 Ge at 2.09 Å, 2 more Ge at 2.62 Å and 3 S at 2.81 to 3.02 Å. Form B, which is 0.20 eV higher, is a pair of S atoms 1.99 Å apart that share one S site. Form C, which is 0.34 eV higher, is a pair of S atoms 2.07 Å apart that share one S site. Form D, which is 0.39 eV higher, is a pair of S atoms 2.00 Å apart that share one S site. Energies are counted from the interstitial's lowest form. The interstitial's lowest hops are one from form A to form D, in which 2 atoms move together, by 3.03 and 0.89 Å, with its saddle at 0.48 eV; one from form A to form B, in which 2 atoms move together, by 2.21 and 0.83 Å, at 0.50 eV; one from form B to form D, in which the interstitial only turns in place, 2 atoms moving by 1.17 and 0.79 Å, at 0.55 eV; one from form A to form A, of 2.21 Å, at 0.58 eV; one from form C to form D, in which the interstitial only turns in place, 2 atoms moving by 1.19 and 1.04 Å, at 0.67 eV. Of 40 candidate hops, 16 were followed to a saddle. As the potential relaxes them, without DFT, the hops that it followed to a saddle cross the crystal along b at 0.58 eV, which is at best an upper limit. That figure doesn't count as a value. Halfway along, and roughly relaxed by the potential in the smaller cell, 2 hops whose saddles weren't reached lie at 0.35 eV and 0.38 eV. The search broke down there, so that is no result. Their bands had their highest images at 1.38 eV and 11.68 eV when given up, which is no result either. The search was then repeated with PET-OMat as the potential. As the potential relaxes them, without DFT, the hops that it followed to a saddle cross the crystal along b at 0.43 eV, which is at best an upper limit. That figure doesn't count as a value. Halfway along, and roughly relaxed by the potential in the smaller cell, 2 hops whose saddles weren't reached lie at 0.35 eV and 0.47 eV. The search broke down there, so that is no result. Their bands had their highest images at 13.32 eV and 0.64 eV when given up, which is no result either. Every barrier, place, length and energy here, but the perfect crystal's, comes from structures that the learned potential relaxed and DFT didn't. Fixed settings of the search for hops, unless a run says otherwise: BFGS relaxes the defect's forms to 0.015 eV/Å or for 150 steps, whichever comes first. A band starts with 5 to 9 images between its ends, and has springs of 1 eV/Å² and the improved tangent. FIRE moves it to 0.3 eV/Å or for 25 steps, and then, with its top image climbing and looser limits for the others, to 0.04 eV/Å or for 80 steps. A band that passes a resting place is split there. A top image that hasn't settled is then moved on its own, by BFGS. A hop is given up if its ends relax to other places, if over 0.12 eV/Å is left on its top image, or if an atom jumps over 2.2 Å between images. In a larger cell BFGS relaxes each form and saddle to 0.01 eV/Å or for 110 steps, with a saddle kept from moving along its band. Any band still running 120 minutes into the search is stopped, and so is any relaxation at 180 minutes. Within one search, any second potential only recalculates the energies, with no atom moved, and its figures aren't given here.", "In hindsight, the atoms don't move in step in the hop whose moves are 2.21 and 0.83 Å, though they're said to move together. At the top of its path, at least one of them has under a third of the fastest one's pace, for the length of its move."]}, "run_times": {"this_calculation": ["The learned potential PET-MAD, relaxations and nudged elastic bands for an interstitial's hops (65 atoms, at least 16 paths, minima and saddles relaxed again with 321 atoms): 41 min on 16 vCPUs (AMD EPYC).", "The learned potential PET-OMat, relaxations and nudged elastic bands for an interstitial's hops (65 atoms, at least 20 paths, minima and saddles relaxed again with 321 atoms): 21 min on 16 vCPUs (Intel Xeon).", "Together these used 16 vCPU-hours."]}}